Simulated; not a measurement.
{"formula": "ScCoIr2Ga4", "space_group": "R-3m", "property": "plasma frequency and Fermi velocity", "method": {"name": "r²SCAN", "program": "The DFT code and BoltzTraP2 26.3.1", "known_error": "In our tests on 28 metals, its plasma frequencies missed the measured ones by 13% in the median and were mostly too high, most of all in the magnets Fe and FeSn, at 1.7 and 2.6 times the measured."}, "notes": ["BoltzTraP2 interpolated the bands from 1764 irreducible k-points. The sums over the Fermi surface are at 300 K, without spin–orbit coupling, averaged over magnetic domains. The plasma frequency is Drude's, unscreened. All electrons are taken to have one mean free path λ, which isn't calculated. Correlations that make electrons heavier are left out.", "These are the figures of the magnetic order that is given, and can change much with that order.", "The remaining notes are on the crystal's structure and ground state.", "r²SCAN puts the magnetic metals Cr, Fe and Co too low in energy beside many of their compounds, so one that has been made can seem unstable, most of all where that element is among its competing phases.", "r²SCAN can give a metal moments that are too large, or that the real one lacks, and can choose the wrong order."], "caution": "The crystal's structure or ground state is in some doubt; see the notes after the results.", "values": {"plasma_frequency_eV": 3.28, "rms_fermi_velocity_1e5_m_per_s": 3.61, "resistivity_times_mean_free_path_1e-16_ohm_m2": 19.9, "lowest_plasma_frequency_eV": 1.77, "highest_plasma_frequency_eV": 3.82, "resistivity_times_mean_free_path_along_best_axis_1e-16_ohm_m2": 15.0, "resistivity_times_mean_free_path_along_worst_axis_1e-16_ohm_m2": 57.1}, "structure": {"cell": {"a": 4.177, "c": 23.696}, "sites": [["Sc", "3a", 0, 0, 0], ["Co", "3b", 0, 0, 0.5], ["Ir", "6c", 0, 0, 0.2438], ["Ga", "6c", 0, 0, 0.133], ["Ga", "6c", 0, 0, 0.3943]], "relaxed_in": "r²SCAN", "starting_structure": "a calculated one from the Alexandria database"}, "ground_state": {"method": "r²SCAN", "program": "dft", "energy_above_hull_meV_per_atom": 104, "magnetic_order": "antiferromagnetic"}, "notes_on_the_results": {"notes": ["The plasma frequency is 3.82 eV in the ab plane and 1.77 along c, with a root mean square of 3.28. On their own k-mesh, these sums have 0.47 states per eV and atom at the Fermi level.", "The resistivity times λ is 15.0 × 10⁻¹⁶ Ω m² in the ab plane and 57.1 along c, with a harmonic mean of 19.9.", "The remaining notes are on the crystal's structure and ground state.", "In its magnetic order, a distortion strains the crystal by up to 0.7%, which is averaged out in the structure that is given."]}, "run_times": {"this_property": ["r²SCAN single point with band energies, 11 runs (16 atoms, 360 k-points, spin-polarised): from 30 s (bands at 95 k-points) to 1.9 min (bands at 441 k-points) on 16 vCPUs, summing to 12 min.", "BoltzTraP2, band interpolation and Boltzmann transport, 4 runs (16 atoms, 16 bands): from 4 s (95 irreducible k-points) to 15 s (1,764 irreducible k-points) on 4 vCPUs (AMD EPYC), summing to 29 s.", "Together these used 3.3 vCPU-hours."]}}